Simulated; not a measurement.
{"formula": "SrPtSn4", "space_group": "Cmcm", "property": "orbital make-up of the electronic states", "method": {"name": "r²SCAN, with Löwdin's projections of the states", "program": "our DFT code", "known_error": "In our tests on 61 crystals, our DFT code and VASP agreed within 0.05 eV on a centre and 1 point on a share nine times in ten, but another choice of orbitals often changes a share by 10 to 60% of itself, and typically moves a centre by 0.1 eV, or by 0.3 for an early metal's d and 0.7 for a metal's p."}, "notes": ["Our DFT code projects the states on free atoms' orbitals, made orthogonal by Löwdin's method, and our own script averages over energy, so counts and shares are approximate.", "A shell's centre is the mean energy of the middle 80% of its filled states, over all its element's atoms, and its marks are the means around their 10% and 90% points. Its count includes its share of the bonds, so a formally empty shell has one too.", "Energies are from the Fermi level, and states are counted down to −12 eV, or −17 for Sn 5s and Sn 5p. A shell may have gaps between its marks, so its centre is a mean and needn't be a level. Weight in a distant band can pull a mark far out, and the centre too.", "Densities of states are of both spins, and are converged to about 5%, except beside narrow peaks and in dips. Those at the Fermi level are averaged over about 0.1 eV, so beside a steep edge they take in its tail.", "The rest of the states lies in shells that aren't named, such as most elements' outer s, or in no orbital, as between the atoms. Most metals' empty p shells aren't projected on, so their neighbours' counts and shares take in part of that weight.", "The empty d shell of Sr is projected on for the shares, and not for the counts.", "The d shell of Sr is wide enough to take in part of the neighbours' states, so its weight at the Fermi level can be too high.", "These states are calculated without spin–orbit coupling, which would split Pt 5d and Sn 5p.", "The remaining notes are on the crystal's structure and ground state.", "r²SCAN puts grey tin, the reference for Sn, about 0.1 eV per atom too far below white tin, the metal (against the real difference in Mehl et al., arXiv:2010.07168). So a metal's formation energy can be about 0.1 eV too high for each Sn atom, as our fit to measured intermetallics also finds, with a wide scatter. That changes its energy above the hull only where elemental Sn is a competing phase."], "values": {"filled_shells": {"Pt 5d": {"electrons_per_atom": 9.1, "centre_eV": -3.99, "lower_mark_eV": -5.6, "upper_mark_eV": -2.3}, "Sn 5s": {"electrons_per_atom": 1.6, "centre_eV": -7.23, "lower_mark_eV": -10.0, "upper_mark_eV": -2.1}, "Sn 5p": {"electrons_per_atom": 2.7, "centre_eV": -3.27, "lower_mark_eV": -7.7, "upper_mark_eV": -0.7}}, "states_at_the_fermi_level_per_eV_per_atom": 0.43, "mean_states_per_eV_per_atom_in_ranges_from_the_fermi_level": {"−1.5 to 0 eV": 0.39, "−0.3 to 0 eV": 0.39, "0 to 0.3 eV": 0.47, "0 to 1.5 eV": 0.44}, "shares_at_the_fermi_level_percent": {"Sn 5p": 61, "Sn 5s": 14, "Sr 4d": 11, "Pt 5d": 9, "the rest": 5}, "states_at_the_fermi_level_per_eV_per_atom_of_its_element": {"Sr 4d": 0.27, "Pt 5d": 0.24, "Sn 5s": 0.087, "Sn 5p": 0.39}}, "structure": {"cell": {"a": 4.532, "b": 18.511, "c": 7.403}, "sites": [["Sr", "4c", 0, 0.3802, 0.25], ["Pt", "4c", 0, 0.7094, 0.25], ["Sn", "4a", 0, 0, 0], ["Sn", "4c", 0, 0.5639, 0.25], ["Sn", "8f", 0, 0.1889, 0.0358]], "relaxed_in": "r²SCAN", "starting_structure": "a calculated one from the Alexandria database"}, "ground_state": {"method": "r²SCAN", "program": "our DFT code", "energy_above_hull_meV_per_atom": 73, "magnetic_order": "none"}, "notes_on_the_results": {"notes": ["Within 1.5 eV of the Fermi level the density of states, per eV and atom and averaged over about 0.1 eV, is highest (0.49) at +0.90 eV. Within 1.5 eV of the Fermi level it is lowest (0.35) at −1.20 eV."]}, "run_times": {"this_property": ["Our DFT code, r²SCAN single point with density of states, 2 runs (12 atoms, 320 k-points, 2,025-point k-mesh for the density of states): 61 to 67 s each on 16 vCPUs (AMD EPYC).", "Of these, the runs added for the analysis of the shells (methods run: r²SCAN) used 18 vCPU-minutes.", "Of these, the runs added for the analysis of the Fermi level (methods run: r²SCAN) used 16 vCPU-minutes.", "A calculation may also rest on runs that weren't added for it."]}}